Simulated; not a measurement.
{"conductor": "Ru (hcp)", "boundary": "(11-24)[1-100] symmetric tilt boundary", "disorientation_deg": 76, "guest": "P", "series": ["The resistance that guests add to the (11-24)[1-100] symmetric tilt boundary of Ru (hcp)", "The resistance that P adds to conductors' grain boundaries"], "method": "Landauer transmission at zero bias between two semi-infinite perfect crystals, from plane-wave PAW DFT in our DFT code, in r²SCAN, PBEsol and LAK (the meta-GGA of Lebeda, Aschebrock and Kümmel), all on one structure. The junction's potential comes from a slab of 119 atoms, with about 15 Å or more of each crystal, k-points that span 38 Å or more, a Gaussian smearing of 0.1 eV and no search for lower electronic states. Each crystal's potential comes from a bulk run of its own. The plane waves fade out smoothly around 450 eV in r²SCAN, 360 eV in PBEsol and 570 eV in LAK. The conductance per area, G, is averaged over the electrons' energies at 300 K, with the atoms at rest, and is summed over 629 inequivalent k-points in r²SCAN, which the program refined. With G₁ and G₂ the perfect crystals' ballistic conductances, the specific resistance is 1/G − (1/G₁ + 1/G₂)/2, a formula that takes the arriving electrons' directions to be randomised. 1 fΩ m² is 10⁻¹⁵ Ω m². Those sizes and methods are of the cell with 3.1 guests per nm². The clean boundary has the same cutoffs, in its own repeat.", "structure_found_by": "The clean boundary is flat, ordered and at 0 K. 1,062 trials on interatomic potentials, ranked by the learned potential PET-MAD, proposed its forms. r²SCAN relaxed the best in a periodic bicrystal, whose boundaries are about 13 Å apart, and this is the lowest that ended soundly, or the simplest that ties with it. It was then set between two perfect crystals at r²SCAN's lattice, which were held at the offset of that bicrystal's grains, and r²SCAN relaxed the 20 Å between them again, in a slab with about 7 Å or more of each. At 1.55 guests per nm², a learned potential proposed the guest's sites, r²SCAN relaxed 7 of them, and the lowest sound one was taken. Each denser cell starts from that site in a smaller repeat, with no new search, so it needn't be the lowest form at its coverage, and whether it would form wasn't calculated. Every cell was relaxed as a bicrystal with guests at one of its two boundaries, whose grains could part and slide, and then between perfect crystals as the clean one was. The guests are an ordered array, and not a random one. The dilute guest had no moment over 0.1 μB, so no cell has spin.", "tests": "On 15 ordered grain boundaries in 11 conductors, 25 Å of each crystal in the slab changed the resistance by at most 0.5%. Relaxing a region about 10 Å thicker around each of those boundaries changed its resistance by at most 2%. As a second code, SIESTA with TBtrans repeated 200 of our smaller ordered boundaries in PBEsol, on the same structures and by the same formula. Of those, 95 had a guest, and 183 were drawn at random. It gave no result on 2 more. Our DFT code's whole resistance differed from SIESTA's by a median 1.3%, and by at most 20%. In seven null tests, in which the guest was the host's own atom in a shaken supercell, the resistance came within 1.5% of the clean boundary's, and our margin for a real change is twice that. Without the refined run, what the guests add in the main method moved by a median 0.2% of the clean boundary's resistance, and by at most 3%, in 51 cells of 19 cases. A null test at copper's coherent twin was then 3.6% off, so without that run the margin is 7% at a boundary that reflects under a tenth.", "lab_check": "We found no usable measurement of what a known amount of an impurity adds to a boundary's resistance. On elemental metals' clean boundaries this method missed its lab check, as in earlier studies, since real polycrystals resisted up to several times as much.", "the_dilute_site": {"about": "In r²SCAN, PBEsol and RPBE, on r²SCAN's structures, scaled to each method's lattice, at a fixed length and at 0 K. A negative energy favours the boundary over the guest's lowest site in the bulk. In 20 tests, twice the area moved such an energy by about 0.04 eV on average (3 to 6% of the mean size), and by 0.2 eV at most. The lab check above isn't of these energies.", "sort": "an added atom", "distance_from_the_boundary's_plane_A": 0.0, "segregation_energy_eV": {"r²SCAN": -2.22, "PBEsol": -2.22, "RPBE": -2.13}}, "by_coverage": [{"guests_per_nm2": 1.55, "guests'_spacing_along_their_rows_and_between_those_A": [8.3, 7.7], "doubts": ["Some of these results are doubtful; see the notes after them."], "results": {"r²SCAN": {"specific_resistance_fOhm_m2": 0.672, "conductance_per_fOhm_m2": 0.8071, "perfect_crystal's_ballistic_conductance_per_fOhm_m2": 1.76, "percent_of_channels_reflected": 54.2, "program's_estimate_of_the_k_sum's_error_in_the_conductance_percent": 0.9}, "PBEsol": {"specific_resistance_fOhm_m2": 0.671, "conductance_per_fOhm_m2": 0.8055, "perfect_crystal's_ballistic_conductance_per_fOhm_m2": 1.75, "percent_of_channels_reflected": 54.1, "program's_estimate_of_the_k_sum's_error_in_the_conductance_percent": 1.0}, "LAK": {"specific_resistance_fOhm_m2": 0.68, "conductance_per_fOhm_m2": 0.8029, "perfect_crystal's_ballistic_conductance_per_fOhm_m2": 1.77, "percent_of_channels_reflected": 54.6, "program's_estimate_of_the_k_sum's_error_in_the_conductance_percent": 0.9}}, "clean_boundary's_specific_resistance_fOhm_m2": {"r²SCAN": 0.743, "PBEsol": 0.741, "LAK": 0.749}, "added_resistance_fOhm_m2": {"r²SCAN": -0.071, "PBEsol": -0.07, "LAK": -0.069}, "added_as_percent_of_the_clean": {"r²SCAN": -10, "PBEsol": -9, "LAK": -9}, "agreement": "All 3 methods with a value have it lower the resistance, by 9% to 10%.", "in_r²SCAN": {"guest's_neighbours_within_1.25_times_its_shortest_bonds_A": {"Ru": [2.24, 2.24, 2.38, 2.38, 2.38, 2.44, 2.44, 2.63, 2.78]}, "widening_over_the_clean_boundary_A": 0.13, "grains'_slide_from_the_start_A": 0.0, "largest_change_in_a_distance_under_3.5_A_from_the_start_A": 0.02, "guest's_Bader_charge_e": -0.22}, "notes_on_the_results": {"doubts": ["In r²SCAN and PBEsol and LAK this cell or the clean one lacks the second, refined self-consistent run, so their difference is less sure.", "In the transmission's longer slab r²SCAN leaves a force of 0.17 eV/Å on a relaxed atom."]}}, {"guests_per_nm2": 3.1, "guests'_spacing_along_their_rows_and_between_those_A": [4.7, 6.9], "doubts": ["Some of these results are doubtful; see the notes after them."], "results": {"r²SCAN": {"specific_resistance_fOhm_m2": 0.641, "conductance_per_fOhm_m2": 0.8274, "perfect_crystal's_ballistic_conductance_per_fOhm_m2": 1.76, "percent_of_channels_reflected": 53.0, "program's_estimate_of_the_k_sum's_error_in_the_conductance_percent": 0.9}, "PBEsol": {"specific_resistance_fOhm_m2": 0.636, "conductance_per_fOhm_m2": 0.8283, "perfect_crystal's_ballistic_conductance_per_fOhm_m2": 1.75, "percent_of_channels_reflected": 52.7, "program's_estimate_of_the_k_sum's_error_in_the_conductance_percent": 0.8}, "LAK": {"specific_resistance_fOhm_m2": 0.651, "conductance_per_fOhm_m2": 0.8215, "perfect_crystal's_ballistic_conductance_per_fOhm_m2": 1.77, "percent_of_channels_reflected": 53.5, "program's_estimate_of_the_k_sum's_error_in_the_conductance_percent": 0.8}}, "clean_boundary's_specific_resistance_fOhm_m2": {"r²SCAN": 0.743, "PBEsol": 0.741, "LAK": 0.749}, "added_resistance_fOhm_m2": {"r²SCAN": -0.102, "PBEsol": -0.106, "LAK": -0.098}, "added_as_percent_of_the_clean": {"r²SCAN": -14, "PBEsol": -14, "LAK": -13}, "agreement": "All 3 methods with a value have it lower the resistance, by 13% to 14%.", "in_r²SCAN": {"guest's_neighbours_within_1.25_times_its_shortest_bonds_A": {"Ru": [2.26, 2.26, 2.39, 2.4, 2.4, 2.46, 2.47, 2.62, 2.78]}, "widening_over_the_clean_boundary_A": 0.25, "grains'_slide_from_the_start_A": 0.01, "largest_change_in_a_distance_under_3.5_A_from_the_start_A": 0.16, "guest's_Bader_charge_e": -0.24}, "notes_on_the_results": {"doubts": ["In r²SCAN and PBEsol and LAK this cell or the clean one lacks the second, refined self-consistent run, so their difference is less sure.", "In the transmission's longer slab r²SCAN leaves a force of 0.18 eV/Å on a relaxed atom."]}}], "the_boundary": {"about": "In r²SCAN, for the clean boundary in the periodic bicrystal. A bond joins atoms within 3.24 Å. An atom is disturbed if its neighbours lie, as a root mean square, over a tenth of the shortest bond from their places in either grain.", "lattice_constants_A": [2.704, 2.704, 4.262], "energy_J_m2": 1.985, "excess_volume_A3_per_A2": 0.33, "repeat's_area_A2": 32.3, "the_boundary's_plane_is": "a mirror", "disturbed_atoms_per_nm2": 31.0, "net_bonds_missing_per_nm2": 18.6, "shortest_distances_A": {"bicrystal": {"Ru–Ru": 2.32}, "bulk": {"Ru–Ru": 2.64}}}, "structure_at_3.1_guests_per_nm2": {"guest's_place_among_the_atoms_between_counted_from_0": 22, "repeat_in_the_plane_A": [[4.6836, 0.0, 0.0], [0.0, 6.8859, 0.0]], "lower_crystal": {"fills_the_heights_below_A": 3.091, "vectors_A": [[4.6836, 0.0, 0.0], [0.0, 6.8859, 0.0], [-2.3418, 1.0619, 0.8369]], "atoms_A": [["Ru", 0.388, 5.955, 4.346], ["Ru", 1.949, 4.636, 6.02]]}, "atoms_between_A": [["Ru", 4.289, 1.436, 3.517], ["Ru", 2.732, 4.879, 3.52], ["Ru", 1.949, 2.507, 4.341], ["Ru", 0.387, 5.946, 4.347], ["Ru", 4.291, 3.569, 5.184], ["Ru", 2.731, 0.128, 5.183], ["Ru", 1.952, 4.631, 6.02], ["Ru", 0.388, 1.184, 6.013], ["Ru", 2.732, 2.241, 6.853], ["Ru", 4.29, 5.678, 6.866], ["Ru", 0.385, 3.305, 7.685], ["Ru", 1.959, 6.755, 7.698], ["Ru", 4.285, 0.917, 8.523], ["Ru", 2.729, 4.378, 8.55], ["Ru", 1.936, 2.0, 9.308], ["Ru", 0.408, 5.418, 9.351], ["Ru", 4.318, 3.037, 10.235], ["Ru", 2.702, 6.499, 10.253], ["Ru", 0.426, 0.666, 11.005], ["Ru", 1.92, 4.154, 11.117], ["Ru", 2.672, 1.794, 11.77], ["Ru", 4.272, 5.091, 11.774], ["P", 4.118, 0.334, 13.005], ["Ru", 0.422, 2.761, 13.005], ["Ru", 1.99, 6.125, 13.007], ["Ru", 4.272, 5.088, 14.238], ["Ru", 2.672, 1.791, 14.241], ["Ru", 1.92, 4.151, 14.894], ["Ru", 0.427, 0.663, 15.006], ["Ru", 2.703, 6.495, 15.759], ["Ru", 4.319, 3.034, 15.776], ["Ru", 0.408, 5.414, 16.66], ["Ru", 1.936, 1.996, 16.704], ["Ru", 2.73, 4.374, 17.461], ["Ru", 4.286, 0.913, 17.488], ["Ru", 1.96, 6.75, 18.313], ["Ru", 0.386, 3.3, 18.326], ["Ru", 4.291, 5.673, 19.146], ["Ru", 2.733, 2.236, 19.159], ["Ru", 0.389, 1.179, 19.999], ["Ru", 1.953, 4.625, 19.991], ["Ru", 2.732, 0.122, 20.828], ["Ru", 4.292, 3.563, 20.828], ["Ru", 0.388, 5.94, 21.664], ["Ru", 1.951, 2.501, 21.67], ["Ru", 2.733, 4.873, 22.491], ["Ru", 4.29, 1.43, 22.495]], "upper_crystal": {"fills_the_heights_above_A": 22.92, "vectors_A": [[-4.6836, 0.0, 0.0], [0.0, -6.8859, 0.0], [2.3418, -1.0619, 0.8369]], "atoms_A": [["Ru", 4.292, 0.929, 17.48], ["Ru", 2.731, 2.248, 19.154]]}}, "run_times": ["r²SCAN relaxation between two leads, in our DFT code (78 atoms): 11 s on one H200.", "r²SCAN relaxation of a bicrystal and its third vector, in our DFT code, 2 runs (120 to 121 atoms): 37 to 256 s each on 32 vCPUs (AMD EPYC, AMD EPYC 9755).", "r²SCAN relaxation between two leads, in our DFT code (157 atoms): 22 s on one H100.", "r²SCAN transmission in our DFT code, 2 runs (119 to 237 atoms): 119 to 312 s each on one H100.", "PBEsol transmission in our DFT code, 2 runs (119 to 237 atoms): 114 to 261 s each on one H100.", "LAK transmission in our DFT code, 2 runs (119 to 237 atoms): 135 to 407 s each on one H100.", "r²SCAN transmission in our DFT code (118 atoms): 574 s on 32 vCPUs (AMD EPYC).", "PBEsol transmission in our DFT code (118 atoms): 804 s on 32 vCPUs (AMD EPYC 9755).", "LAK transmission in our DFT code (118 atoms): 1,221 s on 32 vCPUs (Intel Xeon).", "r²SCAN relaxation of a bicrystal and its third vector, in our DFT code, 2 runs (60 to 61 atoms): 25 to 87 s each on 16 vCPUs (AMD EPYC).", "r²SCAN relaxation between two leads, in our DFT code (79 atoms): 150 s on 32 vCPUs (AMD EPYC 9755)."]}